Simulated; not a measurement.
{"compound": "Os(C12H13)(C5Me5)", "formula": "C22H28Os", "g_per_mol": 482.7, "ligands_with_charges_guessed_from_their_bond_lengths": {"C12H13": "CC1(C)C=CC=C2C=CC=C[C-]21, bound by 5 C in the start", "C5Me5": "Cc1c(C)c(C)[c-](C)c1C, bound by 5 C in the start"}, "crystal": "This packing is hypothetical. The start is the measured structure of Ru(C12H13)(C5Me5) (at 100 K, Volbeda et al., 2013, doi:10.1021/om400485a; COD 4081548), with its Ru replaced by Os. A real crystal of the compound, if there is one, may pack or join in another way, which would probably make it less volatile. As it's used here, it's in P2_1/c and is made of molecules, with 4 C22H28Os in a primitive cell.", "method": "Plane-wave PAW DFT in VASP 6.6.1, at 520 eV, without spin–orbit coupling. rev-vdW-DF2 relaxed the crystal, with its cell and in its starting symmetry unless a mode at Γ proved clearly unstable, and the free molecule. r²SCAN-D4, r²SCAN+rVV10 and, in all but the dearest crystals, PBE0-D4 are single points on those structures. The compound is taken to stay this crystal and to evaporate whole: melting, other crystal forms, the loss of a ligand and decomposition weren't calculated, so a value doesn't show that it can be sublimed. Each molecule is in a cube that keeps it over 9 Å from its images, with a dipole correction. The crystal's k-mesh is 2×2×1 for its energies, in a primitive cell of 8.5×13.6×16.0 Å, and repeats over at least 10.5 Å for its relaxation. PBE0's exact exchange is cut off at 7 Å in both phases. No larger or smaller molecule was tried in the vapour. Its vibrations weren't calculated, so it has no vapour pressure, and the crystal's stability is untested.", "known_errors": ["In a check against measurements, rev-vdW-DF2 met our marks for enthalpies and temperatures, but missed our mark for changes between like compounds. They're mostly halides, carbonyls, cyclopentadienyls and β-diketonates, with no amide or alkoxide. Some vibrations, single points and gases' shapes were redone after its first scores.", "On 69 measured crystals the enthalpy's mean error was 13% in rev-vdW-DF2, 13% in r²SCAN-D4, 19% in r²SCAN+rVV10 and 11% in PBE0-D4, with biases of +8%, +3%, +17% and +3%. Part of that is the measurements', as two of one compound differ by 13% on average, in the 39 that have several. In rev-vdW-DF2 the change between 92 like pairs was off by 14 kJ/mol (81% of its mean size), with the right sign in 40 of the 53 changes of 10 kJ/mol or more.", "On 29, the kelvins at which a measured pressure is reached were off by 8%, 12%, 8% and 12%, in that order of methods, and the pressures by a mean 1.0, 1.6, 1.0 and 1.7 powers of ten. For the 16 metal-organics, hypothetical packings included, log10 of the calculated pressure over the measured one averaged +1.2, +1.9, +0.1 and +2.4, and 9 M(acac)3's entropies of sublimation were 12 to 20% too high, which r²SCAN+rVV10's high enthalpies offset.", "Hypothetical packings were off by 24% in 25 enthalpies and 15% in 6 temperatures, in rev-vdW-DF2. The worst temperature, ZrBr4's, was off by -44%.", "A second DFT program, our DFT code, repeated 44 early crystals' static energies on the same structures. It differed by a mean 1.5% in r²SCAN+rVV10, but was always lower in rev-vdW-DF2: by 4 to 7% for compounds with carbon, and by up to 18% for halides.", "In small crystals, 680 eV (six tested) or finer grids (five) moved the static energies by 0.6% at most. Another 3 Å on the least vacuum and the mesh's least repeat (eleven) moved them by up to 0.3%, or 2% in SbI3. A larger cell for the vibrations moved six crystals' entropies by up to 1.6%, and their lowest optical modes by up to 7%, but in 39 whose first cell had forces of over 0.04 eV/Å it moved the entropy by up to 6%, and in 17 of those a low mode by 10 to 58%. ", "For a random 30 early molecules of over 35 atoms, a longer search of the gas's shapes, from another seed, gained at most 0.6 kJ/mol (0.3% of the static energy). "], "spin": {"net_unpaired_electrons": "0", "about": "No other spin of the crystal's own molecule was calculated."}, "sublimation": [{"change": "Os(C12H13)(C5Me5), crystal → Os(C12H13)(C5Me5), gas", "static_energy_kJ_per_mol": {"rev-vdW-DF2": 116.1, "r²SCAN-D4": 103.2, "r²SCAN+rVV10": 121.2, "PBE0-D4": 99.9, "range": "21.3 kJ/mol, 19% of their mean size"}, "enthalpy_at_298_K_kJ_per_mol_guessed_as_2RT_less": {"rev-vdW-DF2": 111.1, "r²SCAN-D4": 98.2, "r²SCAN+rVV10": 116.2, "PBE0-D4": 95.0, "range": "21.2 kJ/mol, 20% of their mean size"}}], "parts_of_the_first_static_energy_kJ_per_mol": {"parting_the_rigid_molecules_in_rev-vdW-DF2": 120.2, "their_relaxing_in_the_gas_in_rev-vdW-DF2": -4.2, "the_D4_term_of_r²SCAN-D4": 77.5, "the_D4_term_of_PBE0-D4": 121.1}, "in_rev-vdW-DF2": {"mean_bonds_Å": {"relaxed_crystal": {"Os–C": 2.216}, "gas": {"Os–C": 2.215}}, "crystal": {"density_g_per_cm3": 1.787, "short_contacts_between_molecules_Å": {"C···H": 2.68, "H···H": 2.3, "C···C": 3.48}, "space_group": "P2_1/c", "hall_symbol": "-P 2ybc", "cell_Å_and_degrees": [13.566, 8.481, 16.013, 90.0, 103.089, 90.0], "fractional_sites": "Os 0.2085 0.7709 0.5121; C 0.4833 0.7538 0.6647; C 0.4435 0.6066 0.6854; C 0.4201 0.8803 0.6409; C 0.3417 0.5893 0.6792; C 0.2378 0.0542 0.7280; C 0.2914 0.1621 0.5996; C 0.0162 0.7711 0.3400; C 0.1094 0.4429 0.4154; C 0.1971 0.0166 0.3484; C 0.3545 0.4798 0.4618; C 0.4061 0.8285 0.4223; C 0.2483 0.0180 0.6363; C 0.1500 0.9681 0.5751; C 0.1016 0.8253 0.5920; C 0.1643 0.6976 0.6311; C 0.3130 0.8705 0.6335; C 0.2728 0.7175 0.6513; C 0.1253 0.7415 0.3800; C 0.1687 0.5908 0.4127; C 0.2083 0.8505 0.3807; C 0.2776 0.6065 0.4327; C 0.3012 0.7670 0.4134; H 0.5647 0.7666 0.6697; H 0.4945 0.5075 0.7068; H 0.4520 0.9935 0.6284; H 0.3110 0.4762 0.6945; H 0.1922 0.1616 0.7296; H 0.3131 0.0733 0.7706; H 0.2016 0.9555 0.7542; H 0.3053 0.1355 0.5358; H 0.3628 0.2032 0.6416; H 0.2369 0.2605 0.5928; H 0.9984 0.7335 0.2719; H 0.9966 0.8967 0.3417; H 0.9660 0.7051 0.3728; H 0.0895 0.3860 0.3516; H 0.0383 0.4678 0.4352; H 0.1525 0.3571 0.4610; H 0.2643 0.0881 0.3763; H 0.1309 0.0745 0.3642; H 0.1867 0.0201 0.2779; H 0.3181 0.3637 0.4609; H 0.4082 0.4733 0.4195; H 0.3992 0.4999 0.5276; H 0.4347 0.7964 0.3651; H 0.4582 0.7789 0.4793; H 0.4088 0.9579 0.4283; H 0.1021 0.0600 0.5383; H 0.0203 0.8063 0.5685; H 0.1315 0.5833 0.6409"}, "gas": {"Os(C12H13)(C5Me5)": {"search": "The learned potential OrbMol-v2 relaxed 32 shaken starts, with any groups turned, and no other isomer tried. DFT relaxed the shape that it has in the crystal's start, and the potential's lowest. They ended within 0.3 kJ/mol. One ring was then turned halfway to its next atom and it was relaxed again, which gained under 0.3 kJ/mol, if anything.", "ligand_atoms_at_bonding_distance": "Os has 10 C", "dipole_D": 1.86, "structure_Å": "Os -0.248 0.196 0.222; C 1.463 -2.405 -2.288; C 0.104 -2.833 -2.371; C 1.947 -1.856 -1.127; C -0.743 -2.649 -1.313; C 1.813 -2.849 2.165; C 3.080 -0.821 1.416; C -1.587 0.573 -2.834; C 1.440 1.387 -2.405; C -3.254 1.513 -0.240; C 1.699 2.911 0.416; C -1.194 2.940 1.775; C 1.706 -1.497 1.438; C 0.694 -0.542 2.058; C -0.692 -0.898 2.062; C -1.188 -1.663 0.962; C 1.120 -1.650 0.025; C -0.284 -2.032 -0.099; C -1.032 1.214 -1.603; C 0.348 1.596 -1.406; C -1.772 1.615 -0.427; C 0.474 2.245 -0.128; C -0.841 2.253 0.493; H 2.127 -2.547 -3.144; H -0.257 -3.309 -3.286; H 3.003 -1.584 -1.065; H -1.789 -2.965 -1.371; H 2.179 -2.706 3.196; H 2.514 -3.519 1.638; H 0.833 -3.346 2.214; H 3.044 0.121 0.847; H 3.850 -1.474 0.977; H 3.392 -0.590 2.447; H -0.884 -0.163 -3.252; H -1.796 1.323 -3.618; H -2.526 0.042 -2.621; H 1.403 2.165 -3.188; H 1.349 0.407 -2.899; H 2.432 1.430 -1.933; H -3.517 1.410 0.823; H -3.666 0.643 -0.772; H -3.765 2.414 -0.624; H 2.617 2.447 0.028; H 1.722 3.981 0.138; H 1.736 2.851 1.513; H -0.369 2.880 2.500; H -2.081 2.487 2.242; H -1.414 4.010 1.609; H 1.045 0.138 2.844; H -1.393 -0.504 2.803; H -2.251 -1.901 0.876"}}}, "run_times": ["r²SCAN single point on a molecule, to choose its spin, in VASP (51 atoms): 66 s on 16 vCPUs (Intel Xeon).", "rev-vdW-DF2 relaxation of a crystal and its cell in VASP (204 atoms): 1,781 s on 32 vCPUs (AMD EPYC).", "single points on a crystal, up to r²SCAN+rVV10, in VASP (204 atoms): 393 s on 32 vCPUs (AMD EPYC).", "single points on a crystal, up to PBE0, in VASP (204 atoms): 1,936 s on 32 vCPUs (AMD EPYC).", "rev-vdW-DF2 single point on a molecule in its crystal's shape, in VASP (51 atoms): 153 s on 16 vCPUs (AMD EPYC).", "a search of a molecule's shapes, with the learned potential OrbMol-v2 (51 atoms): 223 s on 8 vCPUs (AMD EPYC).", "rev-vdW-DF2 relaxation of a molecule in VASP, 3 runs (51 atoms): 724 to 1,983 s each on 16 vCPUs (AMD EPYC).", "single points on a molecule, up to r²SCAN+rVV10, in VASP (51 atoms): 443 s on 16 vCPUs (AMD EPYC).", "single points on a molecule, up to PBE0, in VASP (51 atoms): 292 s on 16 vCPUs (AMD EPYC)."]}